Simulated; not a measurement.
{"formula": "Rb2BeI4", "space_group": "P2_1/m", "property": "orbital make-up of the electronic states", "method": {"name": "r²SCAN+rVV10, with Löwdin's projections of the states", "program": "our DFT code", "known_error": "In our tests on 61 crystals, our DFT code and VASP agreed within 0.05 eV on a centre and 1 point on a share nine times in ten, but another choice of orbitals often changes a share by 10 to 60% of itself, and typically moves a centre by 0.1 eV, or by 0.3 for an early metal's d and 0.7 for a metal's p."}, "notes": ["Our DFT code projects the states on free atoms' orbitals, made orthogonal by Löwdin's method, and our own script averages over energy, so counts and shares are approximate.", "A shell's centre is the mean energy of the middle 80% of its filled states, over all its element's atoms, and its marks are the means around their 10% and 90% points. Its count includes its share of the bonds, so a formally empty shell has one too.", "Energies are from the valence-band top, and states are counted down to −17 eV. A shell may have gaps between its marks, so its centre is a mean and needn't be a level. Weight in a distant band can pull a mark far out, and the centre too.", "The shares of the highest filled and the lowest empty state are means over any states that are degenerate with them. Those within 0.3 eV can differ, since a flatter band nearby can outweigh that state.", "These states are calculated without spin–orbit coupling, which would split I 5p and Rb 4p.", "The remaining notes are on the crystal's structure and ground state.", "The gap of a halide in r²SCAN+rVV10 is typically 25 to 35% too narrow, by our tests.", "With spin–orbit coupling a gap in r²SCAN+rVV10 is usually too narrow, so it needn't be nearer the real one than the gap without."], "caution": "Some of these results are doubtful; see the notes after them.", "structure": {"cell": {"a": 7.393, "b": 7.854, "c": 10.218, "beta": 109.68}, "sites": [["Rb", "2e", 0.1761, 0.25, 0.4035], ["Rb", "2e", 0.307, 0.25, 0.9669], ["Be", "2e", 0.6817, 0.25, 0.7773], ["I", "2e", 0.8463, 0.25, 0.0311], ["I", "2e", 0.9073, 0.25, 0.6516], ["I", "4f", 0.4784, 0.0021, 0.7155]], "relaxed_in": "r²SCAN+rVV10", "starting_structure": "a calculated one from the Open Quantum Materials Database"}, "values": {"filled_shells": {"Rb 4p": {"electrons_per_atom": 6.0, "centre_eV": -9.93, "lower_mark_eV": -10.1, "upper_mark_eV": -9.8}, "I 5p": {"electrons_per_atom": 5.4, "centre_eV": -1.18, "lower_mark_eV": -2.8, "upper_mark_eV": -0.3}}, "shares_within_0.3_eV_of_the_valence_band_top_percent": {"I 5p": 98, "the rest": 2}, "shares_within_0.3_eV_of_the_conduction_band_bottom_percent": {"I 5p": 9, "the rest": 91}, "shares_of_the_highest_filled_state_percent": {"I 5p": 98, "the rest": 2}, "shares_of_the_lowest_empty_state_percent": {"I 5p": 3, "the rest": 97}}, "ground_state": {"method": "r²SCAN+rVV10", "program": "our DFT code", "energy_above_hull_meV_per_atom": 0, "magnetic_order": "none"}, "notes_on_the_results": {"notes": ["The highest energy at which Rb 4p holds most of the states is −9.71 eV, and the next band begins 5.80 eV above that.", "The rest of the states lies in shells that aren't named, such as most elements' outer s, or in no orbital, as between the atoms. At the conduction-band bottom it is so large that the named shells are a poor description. Most metals' empty p shells aren't projected on, so their neighbours' counts and shares take in part of that weight."]}, "run_times": {"this_property": ["Our DFT code, r²SCAN+rVV10 single point with density of states (14 atoms, 48 k-points, 336-point k-mesh for the density of states): 30 s on 16 vCPUs (AMD EPYC)."]}}